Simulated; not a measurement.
{"formula": "RuAsSe", "space_group": "P2_1", "property": "refractive index and optical absorption", "method": {"name": "r²SCAN by independent particles, moved to HSE06's gap, without excitons, local fields, phonons or spin–orbit coupling", "program": "dft", "known_error": "In our tests on 54 crystals with direct gaps over 1.2 eV, it missed the refractive index measured below the gap by 3% on average, while Abbe numbers were about a quarter too high, and absorption near the edge was often only half the measured."}, "notes": ["The onsets share the error of HSE06's gap. In our tests on 13 compounds of Ru, Rh or Os without moments, to which it gave under 2.3 eV, HSE06's gap was always wider than the measured one, by 0.35 eV on average.", "Coordinates of k are in the reciprocal axes of the conventional cell."], "values": {"refractive_index_at_long_wavelengths": 3.94, "electronic_permittivity": 15.5, "refractive_index_at_589_nm": 4.83, "refractive_index_at_589_nm_by_polarisation": {"along b": 4.89, "at 50° from c": 4.73, "at 27° from a": 4.97}, "birefringence_at_long_wavelengths": 0.237, "birefringence_at_589_nm": 0.239, "abbe_number": null, "onset_of_direct_absorption_at_1_per_μm_eV": 1.91, "onset_above_band_gap_eV": 0.22, "onset_of_direct_absorption_at_10_per_μm_eV": 1.98, "direct_absorption_at_589_nm_per_μm": 18, "efficiency_of_an_ideal_solar_cell_0.5_μm_thick_by_direct_absorption_percent": 21.1}, "structure": {"cell": {"a": 6.12, "b": 6.09, "c": 6.201, "beta": 112.98}, "sites": [["Ru", "2a", 0.2243, 0, 0.4571], ["Ru", "2a", 0.2247, 0.4985, 0.9591], ["As", "2a", 0.1553, 0.1397, 0.0737], ["As", "2a", 0.3501, 0.6332, 0.3758], ["Se", "2a", 0.1603, 0.3748, 0.5672], ["Se", "2a", 0.3461, 0.8808, 0.8799]], "relaxed_in": "r²SCAN", "starting_structure": "a calculated one from the Open Quantum Materials Database"}, "ground_state": {"method": "r²SCAN", "program": "dft", "energy_above_hull_meV_per_atom": 33, "magnetic_order": "none"}, "notes_on_the_results": {"notes": ["Every transition is moved up by 0.62 eV, which makes the least direct gap 1.91 eV, as in HSE06. The band gap in HSE06 is 1.69 eV, and without phonons nothing is absorbed between the two.", "The transition across r²SCAN's least direct gap, at the zone-boundary point k = (0.5, 0, 0), is forbidden or nearly so: its Kane energy 2|p|²/m is under 0.01 eV. The first transition at that point whose mean Kane energy is 1 eV or more lies 1.87 eV higher. But absorption is strong just above that gap, so the transition across the least direct gap doesn't describe the edge.", "The polarisations' onsets lie close together: their spread, from where one reaches 1 per μm to where all do, is 0.04 eV.", "Up to 9 eV, the mean ε₂, smoothed, has a peak of 25 at 4.1 eV.", "Light of 589 nm lies above the direct gap, so the index there is the real part of a complex one, which we haven't tested and which can change fast with the wavelength. The mean index doesn't rise from 656 nm to 486, where it is 4.93 and 4.73, so it has no Abbe number.", "Sunlight (AM1.5G) offers 22.8 mA/cm² above the band gap of 1.69 eV, of which a film 500 nm thick on a mirror, with no reflection at its front, absorbs 16.6 by direct transitions. With only the radiative loss of a perfect absorber with that gap, a film's efficiency would be 21.1%.", "The remaining notes are on the crystal's structure and ground state.", "The crystal lies 33 meV per atom above another structure of this formula, one from our own calculations in space group P2_1/c.", "At its size, the gap in r²SCAN is typically 20 to 40% too narrow, by our tests, and can be under half the real one."]}, "run_times": {"this_property": ["HSE06 single point with band energies (12 atoms, 72 k-points, bands at 9 k-points): 93 s on 16 vCPUs (AMD EPYC).", "r²SCAN single point with independent-particle optics, 2 runs (12 atoms, 72 k-points): 47 s (1 k-point for the optics, 37 empty bands) and 20 min (63 empty bands) on 4 vCPUs (AMD EPYC).", "Together these used 1.8 vCPU-hours."]}}